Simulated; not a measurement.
{"property": "capture of carriers at a defect's level", "host": "Hf₀.₅Zr₀.₅O₂ in hafnia's polar orthorhombic form, with Hf and Zr in alternate (001) planes", "formula": "HfZrO4", "space_group": "Pc", "defect": "C on a site of O next to N on a site of O", "symbol": "C_O–N_O", "level": "(+3/+2)", "lies_on": "site 1 of O's 4 kinds (1 Hf and 2 Zr at a mean 2.11 Å in the crystal) and site 2 of O's 4 kinds (2 Hf and 1 Zr at a mean 2.11 Å in the crystal)", "method": "Every value is calculated by DFT, and not measured, in our plane-wave PAW DFT code. Each is under its method's name: the screened hybrid HSE06; DD-r²SCAN, which is r²SCAN with a share of 1/ε∞ = 0.205 of unscreened exact exchange; the middle-range hybrid HISS; or plain r²SCAN, whose gap is too narrow. The cell has 144 sites, on r²SCAN's lattice, with one mean-value k-point and smooth cutoffs centred on 510 eV (HSE06 and HISS) and 540 eV (DD-r²SCAN and r²SCAN). Each charge's start came from a search of many sites, shapes and spins in r²SCAN and HSE06, on an earlier build. HSE06 relaxed those starts. To find two states that a downhill path joins, one charge's structure is then given the other charge and relaxed. Each method relaxed both states at those spins, and followed each along the line through the minima, with closed shells kept unpolarised. Lower electronic states were searched for at both minima's structures, and not at the other points. The points take a looser SCF tolerance than the default, which moved a test's energy by under 0.2 meV. Where the carrier leaves its orbital on the defect, the difference of the two curves is extended as a straight line. Levels have Kumagai and Oba's correction (Phys. Rev. B 89, 195205), and count from that method's own band edges. The ions beyond the cell are added, as a second vibration that a point charge displaces, to the relaxation energies, Huang–Rhys factors, light, barriers and cross-sections. Cross-sections follow Alkauskas, Yan and Van de Walle (Phys. Rev. B 90, 075202), on each method's anharmonic curves. All take HSE06's electron–phonon coupling with the bands within 26 meV of the edge, uncorrected for the cell's charge, and a point charge's Sommerfeld factor at HSE06's harmonic mean mass. That analysis is by our own code. There is no spin–orbit coupling, dispersion term, vibrational entropy or narrowing of the gap by vibrations.", "lab_check": {"result": "This kind missed most of the marks that were set before it was compared with measurements. Only its levels passed. The figures are HSE06's, mostly for Si, Ge and GaN, and no gate oxide or silicon nitride was checked.", "levels": "Passed in HSE06 and DD-r²SCAN, and missed in the other two. 55 of 57 were found, and missed by 0.13 eV on average (10% of the gap), and by up to 0.67. DD-r²SCAN's missed by 0.13, HISS's by 0.18 and r²SCAN's by 0.28. Differences within a host missed by 0.14 eV, which is 90% of their mean size, though those over 0.2 eV had the right sign in 93% of pairs. The only three in oxides (Ga₂O₃ and ZnO) were all about 0.4 eV too shallow (34 to 71% of their depth). HSE06's gaps of GaN and AlN are 8% too narrow, and the other hybrids' 5 to 16% too wide. Oxides' gaps may be further off.", "relaxation_energies": "Missed. 20 were too large by 0.17 eV on average (53% of the measured mean), as an offset and not a factor, and the other hybrids' were larger still. In GaN about 0.07 eV of that comes from how the measured ones are defined. Changes within a host were good to 28%, and those over 0.1 eV had the right sign in 96% of pairs. Ten phonon energies were 37% too low, largely as they leave out the ions beyond the cell.", "light": "Missed. All 16 energies were too low, by 0.45 eV on average (17%; DD-r²SCAN's missed by 12% and HISS's by 11%) and by up to 1.3 in ZnO, though changes over 0.2 eV within a host all had the right sign. Ten widths in GaN were within 11% on average, but their order was unreliable.", "cross_sections": "Missed badly. 30 of 44 got a value. The 16 that release under three times their relaxation energy were off by a median factor of 10, and by up to 10⁵. The other 14 were off by a median factor of about 6,000, and by up to 10¹⁰ or more, nearly all too low, as were all 7 at attractive centres.", "barriers": "Missed. The cross-sections' own had a value for only 11, which missed by 0.02 eV on average, or as much as their size. Of the 16 classical barriers on the curves, 8 were under 0.1 eV, and the rest were 0.12 to 2.3 eV. So a high barrier or a small cross-section here doesn't show that the real capture is slow."}, "known_error": "A random sample, of 69 levels of 25 defects, was repeated in HSE06 in a cell about twice as large, at one k-point. In gaps over 2 eV the levels moved by 0.3% of the gap on average, the relaxation energies by 1.5% of their mean and the barriers by 5% of theirs. In narrower gaps those were 1.3%, 7% and 27%, the last mostly in a few cases. Cross-sections typically moved under twofold, but at worst by over 10⁵ (in Ge). By the later, fuller set of those repeats, about one in nine distances between the minima, and one in seven Huang–Rhys factors, moved by 10% or more. Searching 26 crossings in all coordinates changed their barriers by about 20% of their mean, and lowered 5 by over 0.1 eV. In a small cell, VASP's HSE06 repeated 172 sums of the two relaxation energies to 0.3% of their mean in the wider gaps, and to 0.5% in the narrower. In one more it ended in another electronic state, and was 55% higher. A barrier that rests on an extended curve is rough. Searching 61 defects again, with three times the random moves, found a lower state at 7 of their 183 stable charges (4%).", "definitions": "Q is the mass-weighted distance along the straight line from the higher charge's minimum (x = 0) to the lower's (x = 1). A charge's relaxation energy is its energy at the other's structure above its own minimum. Its phonon energy is from the cell's curvature along Q about that minimum, and its Huang–Rhys factor counts the phonons in its relaxation. A barrier on the curves is the least classical energy at which the two states meet, with the carrier at its band's edge. Tunnelling or a crossing off the line can make a real activation energy far lower, and a repulsive centre's field adds to it. Marcus's is (released − λ)²/4λ, for the mean relaxation energy λ, where the two are within twofold. A capture is inverted if it releases more than the final charge's relaxation energy. Light's energies are vertical ones, between the level and that band's edge. They're given where they lie in the gap and both charges keep the carrier on the defect, and don't show that it glows. A width is at half height, for a Gaussian. It takes one vibration along the line for all those in the cell, and so is narrower than they would give wherever soft and stiff ones both take part. A cross-section is for direct capture by many phonons alone, into one final structure, and is the coefficient over √(3kT/m), with the density-of-states mass. It leaves out capture through excited or hydrogen-like states, other vibrations, Auger capture and light, so a real one can be far larger. The carrier is taken to be in its band, though many oxides trap holes by themselves. A host's atom between the sites, with an empty site beside it, has sometimes just swung aside by about 1 Å, with its bonds whole. A small v is a vacancy.", "notes_with_values_in_HSE06_unless_they_name_another_method": ["In this host HSE06 traps a hole with no defect, about 0.35 eV from its band's edge. So a defect binds one only by as much as its level is deeper than that.", "Some of these results are doubtful; see the notes after them."], "band_gap_eV": {"HSE06": 5.62, "DD-r²SCAN": 6.33, "HISS": 6.49, "r²SCAN": 4.47}, "level_above_valence_band_eV": {"HSE06": 2.64, "DD-r²SCAN": 2.97, "HISS": 3.2, "r²SCAN": 1.86}, "distance_between_the_minima_u½Å": {"HSE06": 2.24, "DD-r²SCAN": 2.26, "HISS": 2.31, "r²SCAN": 2.16}, "longest_move_of_an_atom_Å": {"HSE06": 0.11, "DD-r²SCAN": 0.11, "HISS": 0.11, "r²SCAN": 0.1}, "part_of_each_relaxation_energy_from_ions_beyond_the_cell_eV": 0.29, "states": [{"charge": 3, "net_spin_μB": 0, "structure_in_HSE06": "One N lies on a 3-fold site of O, with 1 C at 1.17 Å, 2 Hf at 2.35 to 2.37 Å, 1 Zr at 2.40 Å and 7 O at 2.47 to 2.99 Å. One C lies between the sites, with 1 N at 1.17 Å, 4 O at 2.26 to 2.66 Å, 1 Zr at 2.37 Å and 2 Hf at 2.38 to 2.68 Å. A 3-fold site of O is empty, 2.78 Å from the N and 1.73 Å from the C. Those two atoms are 1.17 Å apart.", "relaxation_energy_eV": {"HSE06": 1.03, "DD-r²SCAN": 1.06, "HISS": 1.14, "r²SCAN": 0.93}, "phonon_energy_meV": {"HSE06": 35, "DD-r²SCAN": 36, "HISS": 37, "r²SCAN": 34}, "Huang_Rhys_factor": {"HSE06": 25.0, "DD-r²SCAN": 25.0, "HISS": 27.0, "r²SCAN": 23.0}}, {"charge": 2, "net_spin_μB": 1, "structure_in_HSE06": "One N lies on a 3-fold site of O, with 1 C at 1.23 Å, 2 Hf at 2.19 to 2.35 Å, 1 Zr at 2.39 Å and 4 O at 2.56 to 2.80 Å. One C lies between the sites, with 1 N at 1.23 Å, 1 Zr at 2.25 Å, 4 O at 2.28 to 2.71 Å and 2 Hf at 2.30 to 2.66 Å. A 3-fold site of O is empty, 2.75 Å from the N and 1.68 Å from the C. Those two atoms are 1.23 Å apart.", "relaxation_energy_eV": {"HSE06": 1.01, "DD-r²SCAN": 1.04, "HISS": 1.11, "r²SCAN": 0.93}, "phonon_energy_meV": {"HSE06": 36, "DD-r²SCAN": 36, "HISS": 37, "r²SCAN": 35}, "Huang_Rhys_factor": {"HSE06": 24.0, "DD-r²SCAN": 24.0, "HISS": 26.0, "r²SCAN": 22.0}}], "electron_capture": {"reaction": "C_O–N_O(+3) + e⁻ → C_O–N_O(+2)", "centre": "attractive", "energy_released_eV": {"HSE06": 2.98, "DD-r²SCAN": 3.36, "HISS": 3.3, "r²SCAN": 2.6}, "barrier_rests_on_an_extended_curve_in": "HSE06", "Marcus's_barrier_eV": {"HSE06": 0.94, "DD-r²SCAN": 1.26, "HISS": 1.04, "r²SCAN": 0.74}, "emitted_light_eV": {"HSE06": 1.97, "DD-r²SCAN": 2.32, "HISS": 2.19, "r²SCAN": 1.67}, "its_width_at_0_K_eV": {"HSE06": 0.51, "DD-r²SCAN": 0.52, "HISS": 0.53, "r²SCAN": 0.5}, "absorbed_light_that_frees_the_carrier_eV": {"HSE06": 4.01, "DD-r²SCAN": 4.43, "HISS": 4.44, "r²SCAN": 3.54}, "doubts_on_the_cross_section": "An attractive centre often captures much faster through its hydrogen-like states.", "direct_multiphonon_cross_section_at_300_K_cm²": {"HSE06": 3.7e-22, "DD-r²SCAN": "under 1e-24", "HISS": 1.5e-23, "r²SCAN": 4e-20}, "in_HSE06": {"coupling_eV_per_u½Å": 0.035, "coupling_taken_at": "C_O–N_O(+2)", "Sommerfeld_factor_at_300_K": 28.0, "coefficient_at_300_K_cm³_per_s": 3.2e-15, "cross_section_cm²": {"150 K": 4.4e-23, "450 K": 5e-21}, "its_activation_energy_near_300_K_eV": 0.14}}, "hole_capture": {"reaction": "C_O–N_O(+2) + h⁺ → C_O–N_O(+3)", "centre": "repulsive", "energy_released_eV": {"HSE06": 2.64, "DD-r²SCAN": 2.97, "HISS": 3.2, "r²SCAN": 1.86}, "Marcus's_barrier_eV": {"HSE06": 0.64, "DD-r²SCAN": 0.87, "HISS": 0.95, "r²SCAN": 0.23}, "emitted_light_eV": {"HSE06": 1.61, "DD-r²SCAN": 1.9, "HISS": 2.05, "r²SCAN": 0.93}, "its_width_at_0_K_eV": {"HSE06": 0.52, "DD-r²SCAN": 0.53, "HISS": 0.55, "r²SCAN": 0.5}, "absorbed_light_that_frees_the_carrier_eV": {"HSE06": 3.65, "DD-r²SCAN": 4.01, "HISS": 4.31, "r²SCAN": 2.8}, "direct_multiphonon_cross_section_at_300_K_cm²": {"HSE06": "under 1e-24", "DD-r²SCAN": "under 1e-24", "HISS": "under 1e-24", "r²SCAN": 3.3e-21}, "in_HSE06": {"coupling_eV_per_u½Å": 0.01, "coupling_taken_at": "C_O–N_O(+3)", "Sommerfeld_factor_at_300_K": 0.00048}}, "agreement_between_methods": {"the_level_lies": {"in the gap's lower half": "HSE06, DD-r²SCAN, HISS and r²SCAN"}, "the_lower_barrier_on_the_curves_is": {"the hole's": "HSE06, DD-r²SCAN, HISS and r²SCAN"}, "the_electron's_capture_is": {"inverted": "HSE06, DD-r²SCAN, HISS and r²SCAN"}, "the_hole's_capture_is": {"inverted": "HSE06, DD-r²SCAN, HISS and r²SCAN"}, "range_of_λ_among_the_hybrids_as_percent_of_its_mean": 10}, "atoms_in_HSE06": {"orbital_that_takes_the_carrier": "By Löwdin's projections at x = 0.5 and one k-point, which can make like atoms differ, it has 28% on C1 (mostly p), 18% on N1 (mostly p), 18% on Hf1 (mostly d) and 12% on Zr1 (mostly d), and 1% on the half of the atoms that is furthest from the defect.", "bonds_and_near_distances_that_change_most_Å_from_+3_to_+2": ["Hf1–N1 2.355 → 2.192", "Zr1–C1 2.368 → 2.252", "Hf1–C1 2.377 → 2.296", "O5–Hf1 2.114 → 2.173", "N1–C1 1.172 → 1.227", "Zr4–O8 2.251 → 2.197"], "columns": "atom | place at x = 0, in Å from the defect's middle | move to x = 1, in Å | moments at x = 0 and 1, in μB | Bader charges likewise", "nearest_atoms": ["C1 | -0.16 0.29 -0.05 | 0.03 0.01 0.05 | 0.00 0.29 | 0.76 0.33", "O1 | -1.97 0.27 1.30 | -0.03 0.01 0.01 | 0.00 0.01 | -1.33 -1.33", "Zr1 | -0.22 1.38 2.06 | 0.00 -0.02 -0.06 | 0.00 0.12 | 2.70 2.65", "Hf1 | 0.34 -1.92 -0.76 | -0.06 0.09 0.02 | 0.00 0.17 | 2.68 2.63", "Hf2 | -2.60 1.28 -0.55 | 0.06 -0.01 -0.01 | 0.00 0.02 | 2.76 2.76", "Zr2 | 2.70 -1.57 2.02 | -0.03 0.00 -0.01 | 0.00 0.02 | 2.72 2.71", "O2 | 1.51 -2.72 0.67 | -0.01 0.01 0.00 | 0.00 0.01 | -1.39 -1.40", "Zr3 | -0.07 1.26 -3.26 | -0.01 -0.02 0.04 | 0.00 0.01 | 2.73 2.73", "O3 | -1.39 2.44 -1.87 | 0.01 0.04 0.00 | 0.00 0.01 | -1.38 -1.38", "O6 | 1.83 -0.41 3.53 | 0.02 -0.02 0.04 | 0.00 0.01 | -1.39 -1.39", "Zr4 | -2.80 3.62 1.95 | 0.01 -0.01 -0.01 | 0.00 0.00 | 2.75 2.75"]}, "curves_in_HSE06": {"columns": "x | Q in u½Å | the cell's energy in eV above its own minimum, of C_O–N_O(+3) | of C_O–N_O(+2). Brackets mark a point that the curve leaves out, as one charge's electrons are changing their state there or before it, and a dash one that wasn't obtained.", "points": ["-1.91 | -4.30 | 2.594 | (5.092)", "-1.40 | -3.14 | 1.396 | (3.751)", "-0.91 | -2.04 | 0.597 | 2.488", "-0.44 | -0.98 | 0.138 | 1.456", "0.00 | 0.00 | 0.000 | 0.726", "0.25 | 0.56 | 0.046 | 0.414", "0.50 | 1.12 | 0.185 | 0.187", "0.75 | 1.68 | 0.417 | 0.047", "1.00 | 2.24 | 0.744 | 0.000", "1.43 | 3.21 | 1.532 | 0.146", "1.87 | 4.20 | 2.623 | 0.610", "2.31 | 5.18 | 3.995 | 1.411", "2.75 | 6.18 | 5.661 | 2.613"]}, "host_crystal": {"primitive_cell_Å": ["0.0000 5.0511 0.0000", "-0.0077 0.0000 5.0781", "5.2654 0.0000 -0.0080"], "supercell_matrix": [[-2, 1, -1], [1, -2, -1], [-1, -2, 1]], "nearest_image_Å": 12.5, "means_over_directions_in_r²SCAN": {"optical_permittivity": 4.88, "static_permittivity": 23.6, "mean_longitudinal_optical_phonon_meV": 83}, "masses_of_one_band_and_valley_in_HSE06": {"electron": {"density_of_states": 1.8, "harmonic_mean": 1.8}, "hole": {"density_of_states": 2.5, "harmonic_mean": 1.7}}}, "notes_on_the_results": {"notes_with_values_in_HSE06_unless_they_name_another_method": ["This C_O–N_O(+3) lies 0.49 eV above the lowest that was found at that charge, which lies on site 2 of O's 4 kinds (2 Hf and 1 Zr at a mean 2.11 Å in the crystal) and site 3 of O's 4 kinds (2 Hf and 2 Zr at a mean 2.19 Å in the crystal). The level between the two charges' lowest states, which needs a change of site, is at 3.13 eV from the valence band's edge.", "In C_O–N_O(+3), C has left its site.", "In C_O–N_O(+2), C has left its site.", "C_O–N_O(+2) is never the lowest charge (a negative U), by at least 0.18 eV: +3 and +1 are equal at 2.94 eV from the valence band's edge, though their lowest states and its own aren't all on one kind of site."]}, "run_times": ["HSE06 relaxation and search for lower electronic states in our DFT code, 4 runs (144 atoms): 29 to 35 s each on one H100.", "HSE06 in our DFT code: both charges' relaxations, the points of both curves, and the searches for lower electronic states (144 atoms): 263 s on one H100.", "HSE06 relaxation of the perfect supercell, and band edges in the primitive cell, in our DFT code (144 atoms): 24 s on one H200.", "HSE06 electron–phonon couplings with the band edges in our DFT code (144 atoms): 153 s on one H100.", "DD-r²SCAN in our DFT code: both charges' relaxations, the points of both curves, and the searches for lower electronic states (144 atoms): 269 s on one H100.", "DD-r²SCAN relaxation of the perfect supercell, and band edges in the primitive cell, in our DFT code (144 atoms): 24 s on one H200.", "HISS in our DFT code: both charges' relaxations, the points of both curves, and the searches for lower electronic states (144 atoms): 280 s on one H100.", "HISS relaxation of the perfect supercell, and band edges in the primitive cell, in our DFT code (144 atoms): 34 s on one H200.", "r²SCAN in our DFT code: both charges' relaxations, the points of both curves, and the searches for lower electronic states (144 atoms): 1,050 s on 32 vCPUs (Intel Xeon 6975P-C).", "r²SCAN relaxation of the perfect supercell, and band edges in the primitive cell, in our DFT code (144 atoms): 17 s on 32 vCPUs (AMD EPYC)."]}